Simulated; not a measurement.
{"formula": "BaTi4O9", "space_group": "Pmmn", "property": "spin–orbit splittings at the band edges", "method": {"name": "r²SCAN with spin–orbit coupling", "program": "dft", "known_error": "In our tests on 11 semiconductors with no atom heavier than tellurium, r²SCAN's split-off energies were typically 5% under the measured ones (in Carrier and Wei, arXiv:cond-mat/0403409), while its gaps are usually too narrow, and its spin splittings have had only one test against measurement (Sakano et al., arXiv:1205.3005)."}, "notes": ["The bands, and so the gap, were made self-consistent with spin–orbit coupling, with no atom moved.", "The crystal has an inversion, which with time reversal keeps every level twofold, so no band's spins are split.", "Coordinates of k are in the reciprocal axes of the conventional cell.", "The remaining notes are on the crystal's structure and ground state.", "In a wide-gap oxide of Ti, V, Nb, Ta, Mo or W, the gap in r²SCAN is typically 0 to 15% below the measured edge of absorption, by our tests."], "values": {"r²SCAN_gap_without_the_coupling_eV": 3.23, "r²SCAN_gap_with_the_coupling_eV": 3.23, "valence_top_at": "near k = (0.5, 0.48, 0.5)", "conduction_bottom_at": "Γ", "valence_spin_splitting_meV": 0, "valence_spin_splitting_coefficient_α_eV_Å": 0, "conduction_spin_splitting_meV": 0, "conduction_spin_splitting_coefficient_α_eV_Å": 0}, "measured": ["Measured: band gap 3.7 eV."], "structure": {"origin_choice": 2, "cell": {"a": 3.786, "b": 14.571, "c": 6.324}, "sites": [["Ba", "2a", 0.25, 0.25, 0.2117], ["Ti", "4e", 0.25, 0.538, 0.695], ["Ti", "4e", 0.25, 0.6284, 0.248], ["O", "2b", 0.25, 0.75, 0.1604], ["O", "4e", 0.25, 0.0104, 0.3485], ["O", "4e", 0.25, 0.0993, 0.7594], ["O", "4e", 0.25, 0.5957, 0.9378], ["O", "4e", 0.25, 0.6511, 0.543]], "relaxed_in": "r²SCAN", "starting_structure": "a calculated one from the Materials Project"}, "ground_state": {"method": "r²SCAN", "program": "dft", "energy_above_hull_meV_per_atom": 9, "magnetic_order": "none"}, "notes_on_the_results": {"notes": ["Without the coupling, neither edge is a threefold level that lies clear of the other bands, so no split-off energy is given."]}, "run_times": {"this_property": ["r²SCAN+SOC single point with band energies (28 atoms, 24 k-points, with a search for the band edges): 15 min on 16 vCPUs (AMD EPYC)."]}}